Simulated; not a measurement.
{"formula": "CuGeO3", "space_group": "P-1", "property": "relaxed structure and formation energy", "method": {"name": "r²SCAN", "program": "dft", "known_error": "On oxides and halides in our tests, it missed measured formation enthalpies by 0.07 eV per atom and volumes by 1% on average. Its competing phases and elements may have used any of our builds. Put on one zero, their energies agreed within 0.13 meV per atom in nine of ten, but about one magnetic run in fifty ended in another state."}, "notes": ["A learned potential took the relaxation's first steps, and DFT finished it. No distortion of lower symmetry was looked for, except any that an order of spins or orbitals brings, so the crystal may be unstable against one.", "The hull is built from a list of measured and predicted phases of these elements, in the same method. Most of those were relaxed by a learned potential and then loosely by DFT, which in a few left the potential's cell as it was.", "In our tests the cohesive energies of 22 transition metals missed by 0.4 eV per atom on average, and a compound carries its elements' errors in proportion.", "A label such as Cu1 counts that element's sites, in the structure's order.", "The formation energy is relative to fcc Cu, diamond Ge and O₂ molecules.", "Its gap is called direct or indirect in the zone of the magnetic cell, which is twice as large as the crystal's primitive cell and folds its bands.", "r²SCAN can choose the wrong magnetic order, or give one to a crystal that really has none."], "caution": "Some of these results are doubtful; see the notes after them.", "structure": {"cell": {"a": 5.106, "b": 6.295, "c": 7.36, "alpha": 86.75, "beta": 76.26, "gamma": 82.17}, "sites": [["Cu", "2i", 0.2453, 0.0926, 0.3978], ["Cu", "2i", 0.25, 0.718, 0.7668], ["Ge", "2i", 0.2035, 0.6109, 0.2874], ["Ge", "2i", 0.2739, 0.1971, 0.8952], ["O", "2i", 0.0977, 0.1444, 0.1181], ["O", "2i", 0.0977, 0.4253, 0.7885], ["O", "2i", 0.1213, 0.8061, 0.4595], ["O", "2i", 0.372, 0.3749, 0.3602], ["O", "2i", 0.3788, 1.0004, 0.725], ["O", "2i", 0.4234, 0.7063, 0.0863]], "relaxed_in": "r²SCAN", "before_relaxation": {"source": "a calculated one from the Alexandria database", "space_group": "P-1", "cell": {"a": 5.16, "b": 6.373, "c": 7.639, "alpha": 87.29, "beta": 75.22, "gamma": 82.29}, "sites": [["Cu", "2i", 0.2401, 0.0958, 0.3916], ["Cu", "2i", 0.2565, 0.7142, 0.7715], ["Ge", "2i", 0.1992, 0.6139, 0.286], ["Ge", "2i", 0.2728, 0.1959, 0.8956], ["O", "2i", 0.0949, 0.1478, 0.1157], ["O", "2i", 0.1009, 0.4218, 0.7887], ["O", "2i", 0.1233, 0.8087, 0.4563], ["O", "2i", 0.3646, 0.3789, 0.3586], ["O", "2i", 0.3806, 0.996, 0.7291], ["O", "2i", 0.4241, 0.7063, 0.0884]]}}, "values": {"formation_energy_eV_per_atom": -1.338, "energy_above_hull_meV_per_atom": 62, "cohesive_energy_eV_per_atom": 4.6, "band_gap_eV": 1.32, "gap_is_direct": false, "least_direct_gap_eV": 1.34, "density_g_per_cm3": 5.38, "volume_Å3_per_atom": 11.38, "magnetic_order": "antiferromagnetic", "kind_of_order_is_decided_in_this_method": true, "net_moment_μB_per_formula_unit": 0.0, "dimensions_of_bonding": 3, "is_polar": false, "nearest_neighbours_Å": {"Ge–O": 1.71, "Cu–O": 1.89}, "neighbours": {"Cu1": "6 O (4 at 1.94 to 1.98, 1 at 2.35 and 1 at 2.67 Å) [CuO₆ octahedron, uneven bonds, angles 79 to 99°]", "Cu2": "6 O (4 at 1.89 to 2.08 and 2 at 2.51 to 2.70 Å) [CuO₆ octahedron, uneven bonds, angles 82 to 101°; 1 more O at 3.23 Å]", "Ge1 and Ge2": "4 O at 1.71 to 1.83 Å [GeO₄ tetrahedron, angles 103 to 123°]", "O1": "1 Ge at 1.71 Å and 2 Cu at 1.89 and 2.35 Å", "O2": "2 Ge at 1.80 and 1.83 Å (119° apart) and 1 Cu at 2.08 Å", "O3 and O5": "1 Ge at 1.75 Å and 3 Cu (2 at 1.94 to 1.98 and 1 at 2.51 to 2.67 Å)", "O4": "1 Ge at 1.74 Å and 2 Cu at 1.96 Å", "O6": "2 Ge at 1.76 and 1.77 Å (120° apart) and 1 Cu at 2.70 Å"}, "shortest_distances_of_other_pairs_Å": {"Cu–Cu": 2.95, "Ge–Ge": 3.06, "Cu–Ge": 3.2}, "lowest_mixture_of_other_formulas": [{"formula": "GeO2", "space_group": "P4_2/mnm", "share_of_atoms": 0.6, "formation_energy_eV_per_atom": -1.818, "structure_is_from": "the Materials Project"}, {"formula": "CuO", "space_group": "C2/c", "share_of_atoms": 0.4, "formation_energy_eV_per_atom": -0.771, "structure_is_from": "the Materials Project"}], "energy_above_that_mixture_meV_per_atom": 62}, "measured": ["Measured on Cu6Ge6O18 (dehydrated dioptase type, R-3): band gap 3.47 eV (powder, 300 K, UV-VIS reflectance).", "Measured on CuGeO3 (orthorhombic chain germanate, Pmma): band gap 3.5 eV (optical absorption).", "Measured on CuGeO3 (Pmma): density 5.1 g/cm³ (300 K).", "Measured on CuGeO3 (Pmma): density 5.11 g/cm³.", "Measured on CuGeO3 (Pmma): optical gap 3.5 eV (roughly, at an unstated temperature, from the absorption edge).", "Measured on CuGeO3 (Pmma): volume 11.98 Å³/atom (diffraction).", "Measured on CuGeO3 (Pmma): volume 11.95 Å³/atom (diffraction)."], "notes_on_the_results": {"notes": ["Through its 6 O, Cu1 shares edges with 5 Cu, and corners with 6 Ge. Through its 6 O, Cu2 shares edges with 3 Cu, and corners with 8 Ge. Through its 4 O, each Ge shares corners with 7 Cu and 2 Ge (Ge–O–Ge 119 to 120°).", "Another structure of this formula, a measured one (COD 1539510) in space group Pmma, lies 25 meV per atom below the crystal. That structure has a formation energy of −1.363 eV per atom and 12.1 Å³ per atom, and is listed with 10 atoms in its primitive cell. On its own mesh of k-points, that structure's gap is 1.7 eV in r²SCAN (a full calculation may find another magnetic order, and a gap that differs by about 1 eV).", "Without a U, the gap in r²SCAN of a compound with moments on an open d shell can be several times too narrow."]}, "run_times": {"relaxation_and_ground_state": ["The learned potential PET-MAD, first guess at the structure, which DFT may not use (20 atoms): 13 s on 4 vCPUs (AMD EPYC).", "r²SCAN single point, 34 runs (spin-polarised): from 6 s (40 atoms, 16 k-points, light settings) to 48 s (40 atoms, 96 k-points) on 16 vCPUs (AMD EPYC), summing to 7.8 min.", "r²SCAN single point, 11 runs (20 atoms, light settings): from 14 s (32 k-points) to 33 s (32 k-points, spin-polarised) on 4 vCPUs (AMD EPYC), summing to 4.4 min.", "r²SCAN relaxation, 4 runs (spin-polarised): from 15 s (20 atoms, 45 k-points, 7 steps) to 29 s (40 atoms, 24 k-points, 5 steps) on 16 vCPUs (AMD EPYC), summing to 86 s.", "r²SCAN single point with band energies, 3 runs (40 atoms, 96 k-points, spin-polarised): from 58 s (bands at 15 k-points) to 92 s (bands at 103 k-points) on 16 vCPUs (AMD EPYC), summing to 3.6 min.", "Together these used 3.7 vCPU-hours."]}}